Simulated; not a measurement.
{"formula": "Y2Cr2C3", "space_group": "C2/m", "property": "relaxed structure and formation energy", "method": {"name": "r²SCAN", "program": "dft", "known_error": "On magnetic metals in our tests, it missed measured formation enthalpies by 0.08 eV per atom and volumes by 2% on average. Its competing phases and elements may have used any of our builds. Put on one zero, their energies agreed within 0.13 meV per atom in nine of ten, but about one magnetic run in fifty ended in another state."}, "notes": ["The hull is built from a list of measured and predicted phases of these elements, in the same method. Most of those were relaxed by a learned potential and then loosely by DFT, which in a few left the potential's cell as it was.", "In our tests the cohesive energies of 22 transition metals missed by 0.4 eV per atom on average, and a compound carries its elements' errors in proportion.", "The states at the Fermi level are averaged over about 0.1 eV.", "A label such as C1 counts that element's sites, in the structure's order.", "A crystal with this formula and space group has been made, but this one began from another, predicted structure, and needn't have the same arrangement of atoms.", "The formation energy is relative to hcp Y (ferromagnetic in r²SCAN, unlike the real metal; the moments lower that metal by about 40 meV per Y atom), antiferromagnetic bcc Cr and graphite.", "r²SCAN puts the magnetic metals Cr, Fe and Co too low in energy beside many of their compounds, so one that has been made can seem unstable, most of all where that element is among its competing phases. In our tests, the formation energies of CoSb, Co₂P, Zr₂Co, HfCo₂, FeGe, FeSi and Cr₃Si lay about 0.1 to 0.2 eV per atom above measured ones, but those of Pt's alloys with Cr or Fe (CrPt₃, FePt, FePt₃ and Fe₃Pt) lay about as far below.", "r²SCAN can give a metal moments that are too large, or that the real one lacks, and can choose the wrong order."], "values": {"formation_energy_eV_per_atom": -0.319, "energy_above_hull_meV_per_atom": 27, "cohesive_energy_eV_per_atom": 5.76, "band_gap_eV": 0.0, "states_at_fermi_level_per_eV_per_atom": 0.33, "unenhanced_sommerfeld_coefficient_mJ_per_K2_per_mol_of_atoms": 0.77, "density_g_per_cm3": 5.44, "volume_Å3_per_atom": 13.85, "magnetic_order": "antiferromagnetic", "kind_of_order_is_decided_in_this_method": true, "net_moment_μB_per_formula_unit": 0.0, "dimensions_of_bonding": 3, "is_polar": false, "nearest_neighbours_Å": {"Cr–C": 1.97, "Y–C": 2.42}, "neighbours": {"Y": "5 C (1 at 2.42, 2 at 2.47 and 2 at 2.58 Å), 7 Cr at 3.07 to 3.54 Å and 6 Y at 3.36 to 3.62 Å", "Cr": "4 C (1 at 1.97, 1 at 1.99 and 2 at 2.02 Å), 2 Cr at 2.73 Å and 5 Y (2 at 3.07, 1 at 3.08 and 2 at 3.27 Å)", "C1": "2 Cr at 1.99 Å (180° apart) and 4 Y at 2.47 Å", "C2": "3 Cr (1 at 1.97 and 2 at 2.02 Å) and 3 Y (1 at 2.42 and 2 at 2.58 Å)"}, "lowest_mixture_of_other_formulas": [{"formula": "Y4C7", "space_group": "P2_1/c", "share_of_atoms": 0.393, "formation_energy_eV_per_atom": -0.451, "structure_is_from": "the Materials Project"}, {"formula": "Y12Cr5C15", "space_group": "P-62m", "share_of_atoms": 0.381, "formation_energy_eV_per_atom": -0.419, "structure_is_by_analogy": true}, {"formula": "Cr", "share_of_atoms": 0.226}], "energy_above_that_mixture_meV_per_atom": 18}, "structure": {"cell": {"a": 11.352, "b": 3.356, "c": 5.562, "beta": 113.81}, "sites": [["Y", "4i", 0.3942, 0, 0.1718], ["Cr", "4i", 0.1623, 0, 0.325], ["C", "2a", 0, 0, 0], ["C", "4i", 0.2477, 0, 0.7123]], "relaxed_in": "r²SCAN", "before_relaxation": {"source": "a guess, made by putting other elements into a structure that a learned potential had relaxed, and scaling its cell", "space_group": "C2/m", "cell": {"a": 11.342, "b": 3.239, "c": 5.534, "beta": 112.68}, "sites": [["Y", "4i", 0.3903, 0, 0.1747], ["Cr", "4i", 0.1583, 0, 0.3257], ["C", "2a", 0, 0, 0], ["C", "4i", 0.2481, 0, 0.7314]]}}, "notes_on_the_results": {"notes": ["A learned potential took the first steps in at least one of the crystal's relaxations, and DFT finished the one that gave this structure. The crystal may be unstable against a distortion of lower symmetry.", "Through its 5 C, Y shares edges with 5 Y and 3 Cr, and corners with 2 Y (Y–C–Y 180°) and 7 Cr. Through its 4 C, Cr shares edges with 3 Y and 2 Cr, and corners with 7 Y and 3 Cr (Cr–C–Cr 112 to 180°).", "The crystal lies 27 meV per atom above another structure of this formula, one from the Materials Project in space group C2/m too but with its atoms arranged differently. That structure has a formation energy of −0.346 eV per atom and 13.5 Å³ per atom, and is listed with 7 atoms in its primitive cell. On its own mesh of k-points, that structure's gap is zero in r²SCAN.", "The search for the ground state also went on from the structure and moments of another calculation of this crystal, which had ended lower than its usual starts, and whose times aren't counted here. That calculation began from its own structure, in space group C2/m, which may have been a measured one."]}, "run_times": {"relaxation_and_ground_state": ["The learned potential PET-OMat, first guess at the structure, which DFT may not use (7 atoms): 7 s on 4 vCPUs (AMD EPYC).", "r²SCAN single point, 11 runs (7 atoms): from 7 s (384 k-points, light settings) to 33 s (384 k-points, spin-polarised, light settings) on 4 vCPUs, summing to 2.6 min.", "r²SCAN single point, 15 runs (spin-polarised): from 7 s (14 atoms, 180 k-points, light settings) to 55 s (14 atoms, 216 k-points, light settings) on 16 vCPUs, summing to 4.6 min.", "r²SCAN relaxation, 8 runs: from 8 s (14 atoms, 210 k-points, spin-polarised, 3 steps) to 42 s (14 atoms, 225 k-points, spin-polarised, 10 steps) on 16 vCPUs (AMD EPYC), summing to 2.6 min.", "r²SCAN single point, 15 runs (spin-polarised): from 15 s (7 atoms, 384 k-points, light settings) to 2.8 min (14 atoms, 512 k-points) on 4 vCPUs (Intel Xeon), summing to 14 min.", "r²SCAN relaxation, 2 runs (14 atoms, 225 k-points, spin-polarised): 36 s (2 steps) and 95 s (6 steps) on 4 vCPUs (Intel Xeon).", "r²SCAN single point with band energies (14 atoms, 540 k-points, bands at 333 k-points, spin-polarised): 50 s on 16 vCPUs (Intel Xeon).", "Together these used 3.4 vCPU-hours."]}}